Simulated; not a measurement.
{"formula": "EuCu5", "space_group": "P6/mmm", "property": "orbital make-up of the electronic states", "method": {"name": "r²SCAN, with Löwdin's projections of the states", "program": "our DFT code", "known_error": "In our tests on 61 crystals, our DFT code and VASP agreed within 0.05 eV on a centre and 1 point on a share nine times in ten, but another choice of orbitals often changes a share by 10 to 60% of itself, and typically moves a centre by 0.1 eV, or by 0.3 for an early metal's d and 0.7 for a metal's p."}, "notes": ["Our DFT code projects the states on free atoms' orbitals, made orthogonal by Löwdin's method, and our own script averages over energy, so counts and shares are approximate.", "A shell's centre is the mean energy of the middle 80% of its filled states, over all its element's atoms, and its marks are the means around their 10% and 90% points. Its count includes its share of the bonds, so a formally empty shell has one too.", "Energies are from the Fermi level, and states are counted down to −12 eV, or −17 for Eu 5d. A shell may have gaps between its marks, so its centre is a mean and needn't be a level. Weight in a distant band can pull a mark far out, and the centre too.", "Densities of states are of both spins, and are converged to about 5%, except beside narrow peaks and in dips. Those at the Fermi level are averaged over about 0.1 eV, so beside a steep edge they take in its tail.", "The rest of the states lies in shells that aren't named, such as most elements' outer s, or in no orbital, as between the atoms. Most metals' empty p shells aren't projected on, so their neighbours' counts and shares take in part of that weight.", "The d shell of Eu is wide enough to take in part of the neighbours' states, so its weight in the filled states and at the Fermi level can be too high.", "These states are calculated without spin–orbit coupling, which would split Eu 4f.", "The remaining notes are on the crystal's structure and ground state.", "r²SCAN puts Eu's filled 4f levels too high, which narrows the gap of a compound of divalent Eu or closes it, and its volume can be 5% too small. It also binds trivalent Eu too weakly, by about 0.6 eV for each Eu atom beyond its usual error, in our test against measurement.", "r²SCAN can choose the wrong magnetic order in a metal."], "structure": {"cell": {"a": 5.113, "c": 4.014}, "sites": [["Eu", "1a", 0, 0, 0], ["Cu", "2c", "1/3", "2/3", 0], ["Cu", "3g", 0.5, 0, 0.5]], "relaxed_in": "r²SCAN", "starting_structure": "a calculated one from the Materials Project"}, "values": {"filled_shells": {"Eu 5d": {"electrons_per_atom": 2.1, "centre_eV": -3.21, "lower_mark_eV": -5.9, "upper_mark_eV": -0.3}, "Eu 4f": {"electrons_per_atom": 6.8, "centre_eV": -0.34, "lower_mark_eV": -0.5, "upper_mark_eV": -0.2}, "Cu 3d": {"electrons_per_atom": 9.8, "centre_eV": -3.17, "lower_mark_eV": -4.3, "upper_mark_eV": -2.1}}, "states_at_the_fermi_level_per_eV_per_atom": 0.54, "mean_states_per_eV_per_atom_in_ranges_from_the_fermi_level": {"−1.5 to 0 eV": 1.06, "−0.3 to 0 eV": 1.39, "0 to 0.3 eV": 0.5, "0 to 1.5 eV": 0.48}, "shares_at_the_fermi_level_percent": {"Eu 4f": 24, "Eu 5d": 23, "Cu 3d": 17, "the rest": 36}, "states_at_the_fermi_level_per_eV_per_atom_of_its_element": {"Eu 5d": 0.73, "Eu 4f": 0.78, "Cu 3d": 0.11}}, "ground_state": {"method": "r²SCAN", "program": "our DFT code", "energy_above_hull_meV_per_atom": 0, "magnetic_order": "ferromagnetic"}, "notes_on_the_results": {"notes": ["Within 1.5 eV of the Fermi level the density of states, per eV and atom and averaged over about 0.1 eV, is highest (4.77) at −0.35 eV. It stays above half of that from −0.47 to −0.23 eV. Within 1.5 eV of the Fermi level it is lowest (0.29) at −1.15 eV."]}, "run_times": {"this_property": ["Our DFT code, r²SCAN single point with density of states (6 atoms, 576 k-points, 3,600-point k-mesh for the density of states, spin-polarised): 28 s on 16 vCPUs (AMD EPYC)."]}}